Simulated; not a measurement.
{"formula": "FeAl", "space_group": "P4/mmm", "property": "vacancy", "of": {"defect": "Fe vacancy", "charge": 0}, "method": {"name": "r²SCAN supercell, relaxed in a fixed cell", "program": "dft", "known_error": "In 25 pure metals the vacancy's energy was 0.3 eV from the measured one on average and up to 1.1 eV off; no alloy or metallic compound was checked, and of magnetic compounds only two oxides, whose O vacancies were 0.3 and 0.9 eV too high."}, "notes": ["It is in an antiferromagnetic supercell of 64 atoms that repeats every 10.2 Å.", "In the compound the chemical potential of Fe is at most its element's, and wherever it is lower, the vacancy costs less by as much.", "The remaining notes are on the crystal's structure and ground state.", "A real form can lie above another if it is made at high pressure or temperature. DFT can also misrank two forms, as r²SCAN puts rutile above anatase, and hcp Co above bcc.", "r²SCAN puts the magnetic metals Cr, Fe and Co too low in energy beside many of their compounds, so one that has been made can seem unstable, most of all where that element is among its competing phases.", "r²SCAN can give a metal moments that are too large, or that the real one lacks, and can choose the wrong order."], "caution": "Some of these results are doubtful; see the notes after them.", "values": {"formation_energy_with_its_atom_put_in_its_element_eV": 0.42, "the_same_with_no_atom_moved_eV": 0.86, "element_as": "ferromagnetic bcc Fe (space group Im-3m)", "change_of_net_moment_muB": 1.6}, "structure": {"cell": {"a": 3.052, "c": 2.711}, "sites": [["Fe", "1a", 0, 0, 0], ["Al", "1d", 0.5, 0.5, 0.5]], "relaxed_in": "r²SCAN", "starting_structure": "a measured one from the Crystallography Open Database"}, "ground_state": {"method": "r²SCAN", "program": "dft", "energy_above_hull_meV_per_atom": 45, "magnetic_order": "antiferromagnetic"}, "notes_on_the_results": {"notes": ["Relaxing moves the nearest atoms: 8 Al by 0.11 Å inwards on average; 6 Fe by 0.02 to 0.17 Å outwards.", "A learned potential (PET-OMat) gave DFT its first guess. It finds the crystal itself ready to distort, which may be its own error, so it didn't look for other minima, and one may be lower.", "The remaining notes are on the crystal's structure and ground state.", "The crystal's relaxation began in space group Pm-3m with 2 atoms in the primitive cell, and didn't keep that symmetry.", "Another structure of this formula, one built by analogy with a form of FeGa, in space group R-3m, lies 34 meV per atom below the crystal."]}, "run_times": {"this_property": ["The learned potential PET-OMat, relaxations of a supercell with a vacancy (63 atoms, 1 defect position): 20 s on 16 vCPUs (AMD EPYC).", "r²SCAN relaxation in a fixed cell, 2 runs (3×3×3 k-mesh, spin-polarised, 4 steps): 36 s (64 atoms) and 57 s (63 atoms) on 16 vCPUs.", "r²SCAN single point, 2 runs (4 atoms, spin-polarised): 4 s (432 k-points) and 9 s (3,072 k-points) on 4 vCPUs (Intel Xeon 6975P-C).", "r²SCAN single point, 2 runs (63 atoms, spin-polarised): 23 s (3×3×3 k-mesh) and 90 s (192 k-points) on 16 vCPUs (AMD EPYC).", "Together these used 61 vCPU-minutes.", "Its runs, timed or not, include those on the perfect crystal, but not any shared ones behind its element's energy."]}}